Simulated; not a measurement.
{"formula": "AgCu2PS4", "space_group": "Pmn2_1", "property": "elastic stiffness", "method": {"name": "r²SCAN, from the stresses under strains of about 1% with the atoms relaxed, at 0 K", "program": "dft", "known_error": "In our tests of r²SCAN on semiconductors and insulators without moments, the bulk modulus was typically 6% from the measured one (167 crystals), and the shear modulus 4%, mostly too high (57)."}, "notes": ["The constants are the independent ones, in Voigt's notation, with x along a and y in the plane of a and b.", "The first three moduli are a polycrystal's, as Hill's means of Reuss's and Voigt's bounds, and they give the sound speeds and the Debye temperature. The hydrostatic bulk modulus is a single crystal's, in the limit of zero pressure. The minimum conductivity is Cahill's estimate of what vibrations alone would carry in the same solid fully disordered, at high temperature, and isn't the crystal's.", "An elastically stable crystal can still have unstable vibrations.", "The remaining notes are on the crystal's structure and ground state.", "r²SCAN puts Cu's and Ag's filled d levels too high, so such a compound's gap is typically 0.6 to 1.1 eV too narrow, and can close."], "structure": {"cell": {"a": 7.633, "b": 6.267, "c": 6.176}, "sites": [["Ag", "2a", 0, 0.1486, 0], ["Cu", "4b", 0.2486, 0.3187, 0.5009], ["P", "2a", 0, 0.8129, 0.5085], ["S", "2a", 0, 0.1343, 0.5937], ["S", "2a", 0, 0.779, 0.174], ["S", "4b", 0.2204, 0.6622, 0.6333]], "relaxed_in": "r²SCAN", "starting_structure": "a calculated one from the Materials Project"}, "values": {"bulk_modulus_GPa": 77.4, "shear_modulus_GPa": 27.9, "young_modulus_GPa": 74.8, "poisson_ratio": 0.34, "elastically_stable": true, "elastic_constants_GPa": {"C11": 113, "C12": 61.6, "C13": 55.1, "C22": 111, "C23": 48.2, "C33": 145, "C44": 23.6, "C55": 28.5, "C66": 23.2}, "density_g_per_cm3": 4.43, "hydrostatic_bulk_modulus_GPa": 77.1, "bulk_modulus_bounds_GPa": [77.1, 77.7], "shear_modulus_bounds_GPa": [27.2, 28.7], "universal_anisotropy_index": 0.28, "bulk_over_shear_modulus": 2.77, "young_moduli_along_x_y_z_GPa": [72.6, 74.7, 114], "linear_compressibilities_along_x_y_z_per_TPa": [4.34, 5.05, 3.57], "longitudinal_sound_speed_km_per_s": 5.09, "transverse_sound_speed_km_per_s": 2.51, "mean_sound_speed_km_per_s": 2.82, "debye_temperature_K": 317, "minimum_lattice_thermal_conductivity_W_per_m_K": 0.8}, "ground_state": {"method": "r²SCAN", "program": "dft", "energy_above_hull_meV_per_atom": 0, "magnetic_order": "none"}, "run_times": {"this_property": ["r²SCAN relaxation in a fixed cell for the elastic constants, 7 runs (16 atoms, 72 k-points): from 19 s (2 steps) to 91 s (7 steps) on 16 vCPUs, summing to 7.5 min."]}}